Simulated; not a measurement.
{"formula": "FeSe2", "space_group": "Pa-3", "property": "relaxed structure and formation energy", "method": {"name": "r²SCAN", "program": "dft", "known_error": "On compounds other than oxides and halides in our tests, it missed measured formation enthalpies by 0.06 eV per atom and volumes by 1.6% on average. Its competing phases and elements may have used any of our builds. Put on one zero, their energies agreed within 0.13 meV per atom in nine of ten, but about one magnetic run in fifty ended in another state."}, "notes": ["A learned potential took the relaxation's first steps, and DFT finished it. No distortion of lower symmetry was looked for, except any that an order of spins or orbitals brings, so the crystal may be unstable against one.", "The hull is built from a list of measured and predicted phases of these elements, in the same method. Most of those were relaxed by a learned potential and then loosely by DFT, which in a few left the potential's cell as it was.", "In our tests the cohesive energies of 22 transition metals missed by 0.4 eV per atom on average, and a compound carries its elements' errors in proportion.", "The formation energy is relative to ferromagnetic bcc Fe and trigonal Se.", "A real form can lie above another if it is made at high pressure or temperature. DFT can also misrank two forms, as r²SCAN puts rutile above anatase, and hcp Co above bcc."], "caution": "Some of these results are doubtful; see the notes after them.", "structure": {"cell": {"a": 5.771}, "sites": [["Fe", "4a", 0, 0, 0], ["Se", "8c", 0.3775, 0.3775, 0.3775]], "relaxed_in": "r²SCAN", "before_relaxation": {"source": "a calculated one from the Materials Project", "space_group": "Pa-3", "cell": {"a": 5.766}, "sites": [["Fe", "4a", 0, 0, 0], ["Se", "8c", 0.3773, 0.3773, 0.3773]]}}, "values": {"formation_energy_eV_per_atom": -0.269, "energy_above_hull_meV_per_atom": 52, "cohesive_energy_eV_per_atom": 3.51, "band_gap_eV": 0.46, "gap_is_direct": true, "least_direct_gap_eV": 0.46, "density_g_per_cm3": 7.39, "volume_Å3_per_atom": 16.01, "magnetic_order": "none", "list_of_orders": [{"order": "no moments", "energy_meV_per_magnetic_atom": 0}, {"order": "parallel spins (2.0 μB on Fe)", "energy_meV_per_magnetic_atom": 388}], "dimensions_of_bonding": 3, "is_polar": false, "nearest_neighbours_Å": {"Fe–Se": 2.4}, "neighbours": {"Fe": "6 Se at 2.40 Å [FeSe₆ octahedron, angles 85 to 95°]", "Se": "3 Fe at 2.40 Å and 1 Se at 2.45 Å"}, "lowest_mixture_of_other_formulas": [{"formula": "Fe4Se5", "space_group": "P4/n", "share_of_atoms": 0.75, "formation_energy_eV_per_atom": -0.429, "structure_is_from": "our own calculations"}, {"formula": "Se", "share_of_atoms": 0.25}], "energy_above_that_mixture_meV_per_atom": 52}, "measured": ["Measured on FeSe2 (Pnnm): band gap 0.9 eV.", "Measured on FeSe2 (orthorhombic, Pnnm): band gap 1.0 eV.", "Measured: density 7.34 g/cm³ (dzharkenite, pyrite type, from X-ray cell).", "Measured on FeSe2 (Pnnm): formation enthalpy -108.7 kJ/mol (298 K).", "Measured on FeSe2 (Pnnm): formation enthalpy -108.7 kJ/mol (powder, 298.15 K, assessed thermochemical data).", "Measured on FeSe2 (Pnnm): formation enthalpy -108.7 kJ/mol, or -0.3755 eV/atom (powder, 298.15 K, assessed thermochemical data).", "Measured on FeSe2 (Pnnm): volume 16.48 Å³/atom (50 K, diffraction).", "Measured on FeSe2 (Pnnm): volume 16.51 Å³/atom (148 K, diffraction).", "Measured on FeSe2 (Pnnm): volume 16.52 Å³/atom (198 K, diffraction)."], "notes_on_the_results": {"notes": ["With a gap as narrow as this crystal's, r²SCAN can put the wrong valley lowest, as it does in Ge.", "Through its 6 Se, Fe shares corners with 12 Fe (Fe–Se–Fe 117°).", "Another structure of this formula, a measured one (COD 9017436) in space group Pnnm, lies 31 meV per atom below the crystal. That structure has a formation energy of −0.301 eV per atom and 16.4 Å³ per atom, and is listed with 6 atoms in its primitive cell. On its own mesh of k-points, that structure's gap is 0.8 eV in r²SCAN (a full calculation, which looks between those k-points, may find it up to 1 eV narrower, or closed).", "The relaxed crystal is itself among the listed phases, one from the Materials Project, and the Materials Project or the COD lists a sample in its space group.", "This is the lowest state found from seven collinear starts. The list's distances and energies, per Fe, are from rougher runs with fewer k-points, on the structure relaxed from parallel spins. In the list, the state at +388 is a metal.", "The band gap is direct, at Γ. The valence bands are as high at a point near k = (0.43, 0, 0), to within 0.01 eV. Here k is in the reciprocal axes of the conventional cell.", "In r²SCAN, a gap as narrow as this crystal's is often half the real one, or less."]}, "run_times": {"relaxation_and_ground_state": ["r²SCAN single point, 6 runs (12 atoms): from 7 s (54 k-points, light settings) to 12 s (128 k-points, spin-polarised, light settings) on 4 vCPUs (AMD EPYC), summing to 58 s.", "r²SCAN single point, 4 runs (spin-polarised, light settings): from 9 s (12 atoms, 128 k-points) to 19 s (24 atoms, 64 k-points) on 16 vCPUs (AMD EPYC), summing to 55 s.", "r²SCAN relaxation, 3 runs (12 atoms, 250 k-points): from 7 s (6 steps) to 8 s (spin-polarised, 2 steps) on 16 vCPUs (AMD EPYC), summing to 23 s.", "r²SCAN single point with band energies, 2 runs (12 atoms, 128 k-points): 10 s (bands at 13 k-points) and 17 s (bands at 59 k-points) on 4 vCPUs (AMD EPYC).", "Together these used 26 vCPU-minutes."]}}